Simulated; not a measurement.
{"formula": "Ca3Al3P", "space_group": "P2_1/m", "property": "plasma frequency and Fermi velocity", "method": {"name": "r²SCAN", "program": "The DFT code and BoltzTraP2 26.3.1", "known_error": "In our tests on 28 metals, its plasma frequencies missed the measured ones by 13% in the median and were mostly too high, most of all in the magnets Fe and FeSn, at 1.7 and 2.6 times the measured."}, "notes": ["BoltzTraP2 interpolated the bands from 3540 irreducible k-points. The sums over the Fermi surface are at 300 K, without spin–orbit coupling. The plasma frequency is Drude's, unscreened. All electrons are taken to have one mean free path λ, which isn't calculated. Correlations that make electrons heavier are left out."], "structure": {"cell": {"a": 7.232, "b": 4.401, "c": 11.255, "beta": 106.64}, "sites": [["Ca", "2e", 0.053, 0.25, 0.1377], ["Ca", "2e", 0.5605, 0.25, 0.1304], ["Ca", "2e", 0.5695, 0.25, 0.6452], ["Al", "2e", 0.0831, 0.25, 0.6658], ["Al", "2e", 0.1542, 0.25, 0.4345], ["Al", "2e", 0.7688, 0.25, 0.4205], ["P", "2e", 0.7151, 0.25, 0.9173]], "relaxed_in": "r²SCAN", "starting_structure": "a calculated one from the Open Quantum Materials Database"}, "values": {"plasma_frequency_eV": 2.56, "rms_fermi_velocity_1e5_m_per_s": 4.56, "resistivity_times_mean_free_path_1e-16_ohm_m2": 42.5, "lowest_plasma_frequency_eV": 0.77, "highest_plasma_frequency_eV": 3.96, "resistivity_times_mean_free_path_along_best_axis_1e-16_ohm_m2": 20.5, "resistivity_times_mean_free_path_along_worst_axis_1e-16_ohm_m2": 186}, "ground_state": {"method": "r²SCAN", "program": "dft", "energy_above_hull_meV_per_atom": 81, "magnetic_order": "none"}, "notes_on_the_results": {"notes": ["The plasma frequency is 3.96 eV along b, 1.83 at 2° from a and 0.77 at 2° from the normal to the ab plane, with a root mean square of 2.56. On their own k-mesh, these sums have 0.30 states per eV and atom at the Fermi level.", "The resistivity times λ is 20.5 × 10⁻¹⁶ Ω m² along b, 60.8 at 3° from a and 186 at 3° from the normal to the ab plane, with a harmonic mean of 42.5."]}, "run_times": {"this_property": ["r²SCAN single point with band energies, 10 runs (14 atoms, 140 k-points): from 15 s (bands at 320 k-points) to 83 s (bands at 1,770 k-points) on 16 vCPUs, summing to 6.7 min.", "BoltzTraP2, band interpolation and Boltzmann transport, 4 runs (14 atoms): from 2 s (5 bands, 65 irreducible k-points) to 7 s (6 bands, 1,210 irreducible k-points) on 4 vCPUs (AMD EPYC), summing to 16 s.", "BoltzTraP2, band interpolation and Boltzmann transport (14 atoms, 5 bands, 3,540 irreducible k-points): 46 s on 32 vCPUs (AMD EPYC).", "Together these used 2.2 vCPU-hours."]}}